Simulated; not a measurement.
{"material": "amorphous SiO₂/largely crystalline HfO₂ with an oxide layer of 75% Ca and 25% Li", "family": "dipole layers between amorphous silica and largely crystalline hafnia", "design": {"dopant": "Ca", "codopant": "Li", "share": 25}, "added_cations_1e14_per_cm2": {"Ca": 5.44, "Li": 1.81}, "method": "Learned potentials made this structure. NEP89 quenched the two films, and PET-MAD relaxed them, and then, with every mass set to 25 u, melted the middle of the stack at 5000 K, held it at 3200 K for 4.5 ps, cooled it to 1400 K in 9 ps and then to 100 K, and relaxed it. r²SCAN at 500 eV (PAW, Γ point, dipole correction) then relaxed it for up to 12 steps, towards 0.12 eV/Å. Atoms tagged 0 stayed where the potentials put them, and those tagged 2 moved as one body. The undoped stacks' and crystalline oxides' values were calculated beforehand in the DFT code, with the same PAW files. A threshold shift is the vacuum step of a blank, which is the same stack with a layer of HfO₂, less this stack's.", "check_against_measurements": "This method missed its check: for six elements, differences between mean shifts were 0.32 V off, where 0.25 was allowed and predicting no change gives 0.44. That supports a large change's direction, and not its size. The other quantities are unchecked. No measured shift was compared for Ca. No measured shift was compared for Li.", "limits": "There is no silicon channel, gate metal or fixed charge, and the layer was put at the interface by hand. The potentials have no explicit long-range electrostatics. PET-MAD's energies favour large dipoles more than r²SCAN's do, so it probably exaggerates differences between layers. The slab's free faces can set its gap. The melt's height is fixed by an assumed volume for each oxide, which the added thickness mostly repeats.", "note": "This is one small glass. Its step scatters from glass to glass by 0.6 to 1.2 V, depending on the layer, so only the mean of many is a prediction. A state's shares are as the DFT code divides it among the atoms, and another division would give other shares.", "zero_of_the_shifts": "The blank only adds HfO₂ to HfO₂, which should shift nothing, yet its vacuum step lies 0.26 ± 0.05 V from that of the stack with no layer, for an unknown cause. So the zero of these shifts is unsure by about that much, and those from the blank were mostly more negative than the measured ones.", "threshold_shift_of_all_cells_V": {"mean": -0.834, "standard_error": 0.082, "cells": 124, "mean_from_the_stack_with_no_layer": -0.563}, "r2SCAN": {"vacuum_step_hafnia_less_silica_eV": 0.388, "slab_gap_eV": 3.862, "highest_filled_state_shares": {"O": 0.95, "Si": 0.0, "Hf": 0.04, "Ca": 0.0, "Li": 0.0}, "lowest_empty_state_shares": {"O": 0.66, "Si": 0.23, "Hf": 0.06, "Ca": 0.04, "Li": 0.02}, "threshold_shift_V": -2.015, "largest_force_left_eV_per_angstrom": 0.086, "dopants": {"Ca": {"effective_coordination_number": 4.75, "oxygen_bond_angstrom": 2.33, "share_of_its_oxygens_on_Si": 0.42, "share_of_its_oxygens_on_Hf": 0.67}, "Li": {"effective_coordination_number": 3.14, "oxygen_bond_angstrom": 2.0, "share_of_its_oxygens_on_Si": 0.5, "share_of_its_oxygens_on_Hf": 0.62}}, "Si_O_Si_bridges": 43, "oxygens_on_one_Si": 10, "O_O_bonds": 0}, "structure_from_the_learned_potentials": {"cell_angstrom": [10.5, 10.5, 28.0], "elements": "O O O Si O Si Si Si O O O O O O Si O Si Si O O O O O O Si O Si O O Si Si Si O Si O O O Si Si O O O O O O O O Si O O O Si O Si O O O O O O Si O Si O Si O Si O Si O Si O O O O O O O Hf O O O O O O Hf Hf Hf O Hf O Hf O O Hf O O O O O O O O O O Hf O O Hf O O O O Hf O Hf Hf O O O O Hf O Hf O O Hf O O O Hf Hf O O Hf Hf Hf Hf O Hf Hf O O Hf O O Ca Ca Ca Ca O Ca O O O Li Li O Ca", "tags": "101000111111111001111000110001010101111100111011101011100000001001110000112112112122122211111222121211211222112211112222212112211111212222212221111111111111111", "positions_angstrom": [[5.251, 7.691, 11.243], [4.009, 0.845, 5.663], [8.209, 3.314, 14.963], [4.506, 9.771, 5.778], [3.148, 3.468, 6.131], [2.521, 4.906, 6.727], [3.627, 4.883, 9.654], [8.912, 3.004, 9.125], [7.959, 0.832, 10.536], [3.621, 4.635, 13.072], [1.201, 3.999, 11.982], [9.867, 10.208, 11.951], [2.755, 5.739, 10.755], [9.001, 7.208, 12.71], [7.032, 2.09, 10.984], [4.399, 2.02, 8.023], [7.486, 9.611, 5.97], [4.155, 1.974, 9.652], [7.223, 2.326, 12.554], [3.248, 0.777, 10.296], [8.909, 8.873, 9.867], [7.993, 0.663, 5.828], [10.472, 0.589, 6.213], [8.596, 8.468, 5.555], [5.784, 9.244, 11.321], [7.424, 6.314, 10.677], [9.773, 7.464, 6.111], [3.448, 8.718, 5.067], [9.188, 4.302, 8.241], [6.984, 2.603, 14.147], [3.411, 1.947, 6.726], [8.737, 6.089, 11.624], [0.634, 7.739, 5.222], [4.575, 4.739, 14.418], [2.069, 1.305, 7.384], [2.603, 1.321, 12.768], [5.762, 3.669, 14.207], [8.559, 9.913, 11.086], [2.332, 5.179, 12.263], [10.056, 5.75, 10.62], [2.666, 6.396, 6.019], [0.243, 10.16, 8.608], [0.939, 8.049, 10.028], [3.319, 3.335, 9.979], [1.646, 6.354, 13.096], [9.349, 5.873, 6.038], [5.778, 9.757, 9.759], [3.342, 0.18, 11.931], [2.449, 9.367, 11.831], [8.902, 1.745, 8.107], [5.498, 1.973, 10.529], [9.834, 4.478, 6.752], [5.159, 5.254, 9.999], [10.248, 4.278, 11.311], [10.128, 2.962, 10.283], [1.863, 9.152, 6.907], [10.144, 7.732, 7.688], [6.03, 9.548, 5.197], [9.42, 3.087, 5.947], [0.948, 4.583, 6.901], [9.185, 1.55, 6.506], [3.348, 5.159, 8.084], [5.939, 6.652, 10.153], [7.209, 9.273, 7.532], [2.166, 7.961, 5.793], [7.591, 3.26, 9.994], [10.334, 8.601, 9.069], [8.933, 4.529, 12.268], [1.078, 0.036, 7.269], [4.611, 9.432, 7.376], [5.838, 8.989, 8.33], [5.655, 7.423, 8.719], [2.705, 2.392, 17.369], [6.802, 7.492, 16.709], [1.659, 4.214, 22.88], [5.223, 6.178, 14.78], [0.441, 7.452, 19.228], [4.098, 0.705, 22.93], [1.165, 6.438, 15.132], [8.288, 5.12, 17.683], [1.694, 2.467, 20.924], [0.586, 8.338, 14.767], [1.658, 0.714, 22.877], [6.911, 7.708, 22.881], [10.162, 2.736, 17.329], [5.536, 4.208, 21.407], [0.288, 4.21, 21.405], [8.204, 5.957, 22.505], [0.433, 4.391, 19.332], [9.63, 4.156, 16.054], [5.724, 2.473, 17.165], [1.941, 6.028, 18.906], [0.956, 5.95, 17.146], [4.101, 4.207, 22.931], [5.536, 0.706, 21.408], [9.349, 0.71, 22.933], [2.901, 7.565, 15.57], [1.696, 9.458, 20.923], [3.788, 0.384, 15.444], [9.352, 4.209, 22.931], [0.881, 0.544, 15.558], [3.371, 7.309, 18.26], [9.667, 2.462, 21.115], [2.327, 9.775, 17.708], [5.283, 5.527, 17.343], [8.202, 9.456, 22.506], [9.672, 9.462, 21.117], [4.419, 2.456, 21.118], [7.127, 8.904, 18.166], [2.996, 4.32, 19.026], [6.946, 5.959, 20.922], [9.67, 5.959, 21.112], [5.639, 7.799, 19.263], [4.248, 3.72, 17.622], [8.162, 7.402, 19.102], [9.615, 6.942, 17.798], [8.201, 2.459, 22.508], [4.421, 9.456, 21.115], [6.947, 9.453, 20.924], [6.911, 4.211, 22.878], [1.66, 7.707, 22.874], [5.55, 0.686, 16.425], [1.697, 5.955, 20.919], [2.205, 9.674, 15.756], [3.656, 4.228, 15.661], [4.421, 5.956, 21.115], [0.285, 0.712, 21.408], [5.063, 9.218, 17.159], [0.388, 0.958, 19.277], [5.871, 4.137, 19.296], [3.827, 9.351, 18.919], [1.277, 2.664, 18.756], [9.352, 7.707, 22.927], [5.052, 0.387, 19.149], [0.288, 7.708, 21.403], [5.539, 7.706, 21.408], [2.952, 5.956, 22.503], [2.951, 2.458, 22.506], [4.101, 7.706, 22.931], [6.719, 5.91, 18.797], [2.952, 9.455, 22.505], [6.944, 2.457, 20.925], [6.908, 0.707, 22.878], [4.648, 7.241, 16.539], [7.404, 0.309, 17.545], [4.888, 10.233, 12.213], [0.92, 1.094, 11.091], [9.987, 0.368, 17.319], [0.576, 8.267, 12.314], [2.22, 2.332, 14.984], [0.75, 4.328, 14.963], [7.415, 2.462, 18.708], [9.514, 6.278, 15.663], [9.109, 8.743, 17.109], [6.614, 1.175, 14.824], [2.679, 7.983, 10.517], [6.903, 5.702, 15.866], [7.288, 9.278, 11.915], [8.798, 8.213, 14.79]]}, "structure_after_r2SCAN": {"cell_angstrom": [10.5, 10.5, 28.0], "elements": "O O O Si O Si Si Si O O O O O O Si O Si Si O O O O O O Si O Si O O Si Si Si O Si O O O Si Si O O O O O O O O Si O O O Si O Si O O O O O O Si O Si O Si O Si O Si O Si O O O O O O O Hf O O O O O O Hf Hf Hf O Hf O Hf O O Hf O O O O O O O O O O Hf O O Hf O O O O Hf O Hf Hf O O O O Hf O Hf O O Hf O O O Hf Hf O O Hf Hf Hf Hf O Hf Hf O O Hf O O Ca Ca Ca Ca O Ca O O O Li Li O Ca", "tags": "101000111111111001111000110001010101111100111011101011100000001001110000112112112122122211111222121211211222112211112222212112211111212222212221111111111111111", "positions_angstrom": [[5.233, 7.688, 11.246], [4.009, 0.845, 5.663], [7.923, 3.117, 14.876], [4.506, 9.771, 5.778], [3.148, 3.468, 6.131], [2.521, 4.906, 6.727], [3.573, 4.835, 9.643], [8.806, 3.009, 9.09], [7.86, 0.809, 10.361], [3.465, 4.49, 12.863], [1.085, 3.876, 11.838], [9.826, 10.279, 11.804], [2.618, 5.691, 10.652], [8.904, 7.239, 12.572], [6.95, 2.048, 10.874], [4.399, 2.02, 8.023], [7.486, 9.611, 5.97], [4.073, 1.913, 9.64], [7.25, 2.223, 12.427], [3.168, 0.694, 10.244], [8.849, 8.867, 9.8], [7.993, 0.663, 5.828], [10.472, 0.589, 6.213], [8.596, 8.468, 5.555], [5.739, 9.252, 11.302], [7.372, 6.276, 10.578], [9.773, 7.464, 6.111], [3.448, 8.718, 5.067], [9.188, 4.302, 8.241], [6.804, 2.342, 13.992], [3.411, 1.947, 6.726], [8.667, 6.085, 11.531], [0.634, 7.739, 5.222], [4.382, 4.428, 14.22], [2.069, 1.305, 7.384], [2.483, 1.271, 12.656], [5.483, 3.281, 13.957], [8.501, 9.944, 10.988], [2.176, 5.082, 12.128], [9.975, 5.696, 10.543], [2.666, 6.396, 6.019], [0.243, 10.16, 8.608], [0.874, 8.035, 10.047], [3.231, 3.284, 9.932], [1.434, 6.241, 12.919], [9.349, 5.873, 6.038], [5.722, 9.76, 9.741], [3.256, 0.096, 11.906], [2.452, 9.229, 11.9], [8.902, 1.745, 8.107], [5.392, 1.945, 10.537], [9.834, 4.478, 6.752], [5.077, 5.25, 10.035], [10.114, 4.242, 11.273], [9.949, 2.923, 10.28], [1.863, 9.152, 6.907], [10.144, 7.732, 7.688], [6.03, 9.548, 5.197], [9.42, 3.087, 5.947], [0.948, 4.583, 6.901], [9.185, 1.55, 6.506], [3.348, 5.159, 8.084], [5.877, 6.642, 10.144], [7.209, 9.273, 7.532], [2.166, 7.961, 5.793], [7.435, 3.249, 9.874], [10.303, 8.608, 9.068], [8.821, 4.549, 12.231], [1.078, 0.036, 7.269], [4.611, 9.432, 7.376], [5.838, 8.989, 8.33], [5.655, 7.423, 8.719], [2.533, 1.973, 17.107], [6.599, 7.145, 16.497], [1.364, 3.745, 22.592], [5.087, 5.841, 14.567], [0.185, 7.025, 18.97], [3.803, 0.236, 22.642], [0.894, 6.166, 14.93], [8.079, 4.755, 17.457], [1.399, 1.998, 20.636], [0.335, 8.081, 14.674], [1.363, 0.245, 22.589], [6.616, 7.24, 22.593], [10.102, 2.356, 16.93], [5.241, 3.739, 21.119], [-0.007, 3.742, 21.117], [7.909, 5.488, 22.217], [0.165, 3.921, 19.044], [9.456, 3.893, 15.883], [5.445, 2.046, 16.865], [1.654, 5.583, 18.632], [0.62, 5.495, 16.894], [3.806, 3.738, 22.643], [5.24, 0.237, 21.12], [9.054, 0.241, 22.645], [2.677, 7.201, 15.344], [1.401, 8.99, 20.635], [3.617, -0.011, 15.106], [9.057, 3.74, 22.642], [0.708, 0.192, 15.246], [3.074, 6.897, 17.989], [9.372, 1.993, 20.827], [2.124, 9.439, 17.458], [5.073, 5.141, 17.085], [7.907, 8.988, 22.218], [9.377, 8.993, 20.829], [4.124, 1.988, 20.829], [6.851, 8.57, 18.018], [2.738, 3.907, 18.754], [6.651, 5.491, 20.634], [9.375, 5.49, 20.823], [5.34, 7.351, 18.969], [4.034, 3.344, 17.381], [7.876, 7.016, 18.895], [9.321, 6.615, 17.582], [7.906, 1.99, 22.22], [4.126, 8.987, 20.827], [6.652, 8.984, 20.636], [6.616, 3.742, 22.59], [1.365, 7.239, 22.586], [5.355, 0.285, 16.094], [1.402, 5.487, 20.63], [2.029, 9.331, 15.512], [3.419, 3.936, 15.435], [4.126, 5.488, 20.826], [-0.01, 0.244, 21.119], [4.828, 8.838, 16.898], [0.076, 0.552, 18.962], [5.594, 3.692, 18.994], [3.584, 8.911, 18.661], [1.062, 2.221, 18.477], [9.057, 7.238, 22.639], [4.908, -0.102, 18.918], [-0.007, 7.239, 21.114], [5.244, 7.237, 21.12], [2.657, 5.487, 22.215], [2.656, 1.99, 22.218], [3.806, 7.237, 22.643], [6.483, 5.495, 18.536], [2.657, 8.986, 22.217], [6.649, 1.988, 20.637], [6.613, 0.239, 22.59], [4.438, 6.864, 16.314], [7.155, -0.066, 17.246], [4.828, 10.235, 12.176], [0.868, 1.217, 11.04], [9.748, 0.027, 16.973], [0.454, 8.322, 12.324], [1.924, 2.064, 14.844], [0.478, 4.096, 14.644], [7.089, 1.983, 18.457], [9.23, 6.021, 15.439], [8.839, 8.437, 16.969], [6.492, 0.854, 14.554], [2.584, 7.838, 10.597], [6.788, 5.396, 15.602], [7.252, 9.325, 11.865], [8.494, 7.97, 14.696]]}, "run_times": ["melt and quench of 2 cells with the learned potential PET-MAD, 64 runs (159 atoms): 1,928 to 5,851 s each on 4 vCPUs (AMD EPYC, Intel Xeon).", "r²SCAN relaxation, 124 runs (159 atoms): 124 to 1,254 s each on 16 vCPUs (AMD EPYC, Intel Xeon).", "HSE06 single point, 4 runs (159 atoms): 362 to 1,818 s each on 16 vCPUs (AMD EPYC, Intel Xeon)."]}